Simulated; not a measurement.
{"formula": "FePdPt4P", "space_group": "P4/mmm", "property": "magnetic moments under pressure", "method": {"name": "r²SCAN, from cells of slightly less and more volume with the shape and atoms relaxed, at 0 K", "program": "dft", "known_error": "In our tests of r²SCAN on three strongly magnetic metals, the net moment's fall with pressure was within 12% of the measured one in two of them, but three times too small in YFe₂, and in 29 crystals whose d ln m/d ln V was 1 or more, another meta-GGA found no magnetic order in half, and typically differed by a factor of two in the rest."}, "notes": ["The values leave out spin–orbit coupling.", "The remaining notes are on the crystal's structure and ground state.", "r²SCAN puts the magnetic metals Cr, Fe and Co too low in energy beside many of their compounds, so one that has been made can seem unstable, most of all where that element is among its competing phases.", "r²SCAN can give a metal moments that are too large, or that the real one lacks, and can choose the wrong order."], "values": {"log_moment_slope_with_log_volume": 0.2, "hydrostatic_bulk_modulus_GPa": 229}, "structure": {"cell": {"a": 3.913, "c": 6.796}, "sites": [["Fe", "1a", 0, 0, 0], ["Pd", "1c", 0.5, 0.5, 0], ["Pt", "4i", 0, 0.5, 0.2868], ["P", "1d", 0.5, 0.5, 0.5]], "relaxed_in": "r²SCAN", "starting_structure": "a calculated one from the Open Quantum Materials Database"}, "ground_state": {"method": "r²SCAN", "program": "dft", "energy_above_hull_meV_per_atom": 8, "magnetic_order": "antiferromagnetic"}, "notes_on_the_results": {"notes": ["With 2% less and more volume (steps of 0.02 in ln V), and the shape and atoms relaxed, in the same magnetic order, the pressure changes by +4.83 and −4.35 GPa, which is a bulk modulus of 229 GPa. Each 1% of volume changes a by 0.32% and c by 0.37%.", "The integral of the spin density's size, which is 0.61 μB per atom, changes by −0.41% when squeezed and by +0.39% when stretched, so d ln m/d ln V is 0.20."]}, "run_times": {"this_property": ["r²SCAN relaxation in a fixed cell, 6 runs (14 atoms, 480 k-points, spin-polarised): from 33 s (2 steps) to 67 s (3 steps) on 16 vCPUs, summing to 4.7 min."]}}